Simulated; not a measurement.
{"formula": "AgCrF6", "space_group": "P-1", "property": "electronic permittivity and Born charges", "method": {"name": "HSE06 perturbation theory, with the ions held, on the structure from r²SCAN+U (U = 1 eV on Cr), in its magnetic order", "program": "dft", "known_error": "In our tests of HSE06 on 15 magnetic insulators, beside four in which it gave no value or didn't finish, the electronic permittivity was typically 6% from the measured one, and no crystal's mean error was much over 10%, except in two compounds of Eu, whose values were 20 and 51% too high, but no tested crystal had a moment on a 4d or 5d metal."}, "notes": ["The indices and the reflectance, at normal incidence, hold well below the gap and above the vibrations, and the polarisability is by Clausius and Mossotti's relation. A single permittivity is a mean over directions, and the single index and the reflectance follow from the mean electronic permittivity. The principal indices are listed lowest first, and the birefringence is their spread.", "Tensors have x along a and y in the plane of a and b, and a Born tensor is that of the atom at its site's listed position, with a row for each direction of the field. An element's sites are numbered in the structure's order.", "The structure's stability wasn't tested in HSE06.", "The remaining notes are on the crystal's structure and ground state.", "r²SCAN+U can choose the wrong magnetic order, or give one to a crystal that really has none."], "caution": "Some of these results are doubtful; see the notes after them.", "structure": {"cell": {"a": 4.903, "b": 5.095, "c": 5.399, "alpha": 64.86, "beta": 88.52, "gamma": 60.37}, "sites": [["Ag", "1a", 0, 0, 0], ["Cr", "1f", 0.5, 0, 0.5], ["F", "2i", 0.1278, 0.1432, 0.2808], ["F", "2i", 0.2645, 0.1644, 0.7346], ["F", "2i", 0.4522, 0.4058, 0.287]], "relaxed_in": "r²SCAN+U (U = 1 eV on Cr)", "starting_structure": "a calculated one, made by putting other elements into a structure from the Materials Project or the Crystallography Open Database and relaxing it with the learned potential PET-OMat"}, "values": {"electronic_permittivity": 3.14, "refractive_index": 1.77, "principal_refractive_indices": [1.639, 1.807, 1.861], "birefringence": 0.221, "reflectance_below_the_gap": 0.077, "electronic_polarisability_Å3_per_formula_unit": 10.2, "electronic_permittivity_tensor": [[3.32, 0.14, -0.14], [0.14, 2.77, 0.16], [-0.14, 0.16, 3.32]], "born_charges_e": [{"site": "Ag", "mean": 2.63, "tensor": [[2.88, 0.49, -0.2], [-0.13, 2.08, 0.28], [-0.27, 0.35, 2.93]]}, {"site": "Cr", "mean": 4.54, "tensor": [[4.79, -0.78, -0.04], [0.91, 4.06, -0.2], [0.57, -0.08, 4.76]]}, {"site": "F1", "mean": -1.25, "tensor": [[-1.76, -0.2, -0.96], [-0.43, -0.64, -0.29], [-1.09, -0.19, -1.34]]}, {"site": "F2", "mean": -1.17, "tensor": [[-1.24, 0.65, 0.84], [0.41, -0.95, -0.55], [0.74, -0.67, -1.32]]}, {"site": "F3", "mean": -1.16, "tensor": [[-0.83, -0.3, 0.24], [-0.37, -1.48, 0.8], [0.21, 0.73, -1.18]]}]}, "ground_state": {"method": "r²SCAN+U", "program": "dft", "energy_above_hull_meV_per_atom": 0, "magnetic_order": "ferrimagnetic"}, "notes_on_the_results": {"notes": ["Where the gap without exact exchange is narrow or closed, as it is here, HSE06's electronic permittivity can be far off.", "The remaining notes are on the crystal's structure and ground state.", "The crystal has moments on Ag, which has no U, and in our tests on such compounds the gap in r²SCAN+U was typically a third of HSE06's."]}, "run_times": {"this_property": ["HSE06 single point (8 atoms, 100 k-points, spin-polarised): 3.9 min on 16 vCPUs (AMD EPYC).", "HSE06 DFPT permittivity and Born charges with their ground state (8 atoms, 100 k-points, further k-points of its own for the field's response, spin-polarised): 3.8 min on 32 vCPUs (AMD EPYC).", "Together these used 3.1 vCPU-hours."]}}